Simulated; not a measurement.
{"formula": "Ti6GaSn", "space_group": "Pm-3", "property": "magnetic ground state among collinear orders", "method": {"name": "r²SCAN", "program": "dft", "known_error": "On metals with no moment on V to Ni or in an f shell in our tests, it told rightly whether a magnet has a net moment or is an antiferromagnet in 4 of 7, gave moments to 7 of 18 that have no magnetic order, and made weak magnets' moments several times too large. Its competing phases and elements may have used any of our builds. Put on one zero, their energies agreed within 0.13 meV per atom in nine of ten, but about one magnetic run in fifty ended in another state."}, "notes": ["The moments are spins alone, and a site's is that within a sphere whose radius is about 0.4 of its atom's shortest bond.", "The values with spin–orbit coupling rest on a further run, with no atom moved and the spins started along c. All the others leave it out.", "The polarisation is averaged over about 0.1 eV.", "r²SCAN can give a metal moments that are too large, or that the real one lacks, and can choose the wrong order."], "caution": "Some of these results are doubtful; see the notes after them.", "values": {"magnetic_order": "ferromagnetic", "kind_of_order_is_decided_in_this_method": false, "net_moment_μB_per_formula_unit": 6.82, "magnetisation_T": 0.57, "site_moments_μB": {"Ti": 0.77, "Ga": -0.06, "Sn": -0.04}, "spin_polarisation_at_fermi_level_percent": 33, "with_spin_orbit": {"sizes_of_spin_moments_μB": {"Ti": 0.78}, "net_spin_moment_μB_per_formula_unit": 6.85}, "without_it_on_the_same_k_points": {"sizes_of_spin_moments_μB": {"Ti": 0.78}, "net_spin_moment_μB_per_formula_unit": 6.85}, "list_of_orders": [{"order": "parallel spins", "energy_meV_per_magnetic_atom": 0}, {"order": "spins opposed in half of the Ti–Ti pairs at 2.53 Å and half at 2.66 Å (0.6 μB on only 2/3 of the Ti)", "energy_meV_per_magnetic_atom": 7.2}, {"order": "spins opposed in none of the Ti–Ti pairs at 2.53 Å and 1/3 at 2.66 Å (0.2 to 0.6 μB on Ti)", "energy_meV_per_magnetic_atom": 7.7}, {"order": "parallel spins (0.3 μB on Ti)", "energy_meV_per_magnetic_atom": 11.7}, {"order": "spins opposed in all of the Ti–Ti pairs at 2.53 Å and all at 2.66 Å (0.3 μB on Ti)", "energy_meV_per_magnetic_atom": 19.3}]}, "structure": {"cell": {"a": 5.19}, "sites": [["Ti", "6f", 0.2439, 0, 0.5], ["Ga", "1a", 0, 0, 0], ["Sn", "1b", 0.5, 0.5, 0.5]], "relaxed_in": "r²SCAN", "starting_structure": "a calculated one from the Open Quantum Materials Database"}, "ground_state": {"method": "r²SCAN", "program": "dft", "energy_above_hull_meV_per_atom": 26}, "notes_on_the_results": {"notes": ["By their coarse meshes of k-points, the list's energies can be several meV off.", "The magnetic order is undecided, since the lowest states are too close to rank with confidence. One of them has a net moment of 2.5 μB per formula unit, and the values are for another.", "This is the lowest state found from 12 collinear starts. The list's distances and energies, per Ti, are from rougher runs with fewer k-points, on the structure relaxed from parallel spins. The list leaves out further states, from +14.3 up."]}}